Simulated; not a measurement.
{"property": "binding energies and charge levels of a defect pair", "host": "zinc-blende AlAs", "formula": "AlAs", "space_group": "F-43m", "defect": "Te on a site of As next to Te on a site of As", "symbol": "Te_As–Te_As", "method": "The defects' values and the gaps are calculated by DFT, and not measured. The main ones are the hybrid HSE06's, with r²SCAN's beside them where those were obtained. The program is the DFT code, a plane-wave PAW code, at 420 eV, with one mean-value k-point in each supercell. In every functional the cell is held at r²SCAN's lattice, and the host's sites and the distances between them are r²SCAN's. At each charge r²SCAN relaxed many starts in the small cell (sites, bonds made or broken, spins and random moves), and the best of those in the main cell. HSE06 then relaxed the best few at the charges that might be stable, with further starts where a carrier might settle on one atom. In the main cell the lowest states' energies add r²SCAN's change from that k-point to a 2×2×2 mesh. Charged cells have Kumagai and Oba's correction (Phys. Rev. B 89, 195205), by our own code, with the static permittivity. Band edges are the perfect crystal's in the same functional, a hybrid's from a coarse mesh plus r²SCAN's change to a fine one, and they aren't shifted to the measured gap. As a check of the size, r²SCAN's lowest structures were relaxed again in the large cell. There is no spin–orbit coupling, dispersion term or vibrational energy. Each run's spin is collinear and fixed. Open shells with no net spin were tried only on dangling bonds in a covalent crystal, or where some moments had turned over by themselves. Holes on separate anions were mostly tried only with parallel spins, so their net spin is undecided.", "known_error": "Against 60 measured levels of pairs, most of them in Si and none a deep one in an oxide, this method's HSE06 missed by 0.09 eV on average and by at most 0.42, so close levels or spins may be in the wrong order, and 14 of the 60 came out metastable or at or beyond a band's edge. Against 18 measured binding energies HSE06 missed by 0.21 eV on average and by at most 0.74, nearly always binding too strongly. Other functionals' values weren't checked against measurements. Levels in wide-gap oxides and nitrides are probably less sure, since they move with the share of exact exchange. The large cell moved about 95% of r²SCAN's levels and bindings by 0.09 eV or less, though it tends to move a layered host's further. Searching 61 defects again, with three times the random moves, found a lower state in HSE06 for 5 of them, by 0.2 to 0.5 eV, and at 7 of 183 stable charges.", "definitions": "The two parts are nearest neighbours of their kinds of site, and an interstitial lies beside its partner or on an atom beside it. A binding energy is the separate parts' energy less the pair's, so it's positive where they attract. At a fixed charge the parts share it in the cheapest way that their counted states allow, which may leave a hole (h⁺) or an electron (e⁻) to the crystal. At a given Fermi level each has its own stable charge, and electrons come and go at that level. A neutral defect is the lowest of its neutral state and its charged ones with their carriers given to the crystal, at the band's edge or self-trapped. Each charge has the lowest sites, shape and spin that were found for it, so a level may join states on unlike sites. Levels are thermodynamic. Stable charges, structures and unlabelled values are HSE06's. A level at or just beyond an edge is of a localised state, and may lie inside the real gap, above all where HSE06's is too narrow. Another functional's values are for the same charges, from its own valence band, and may lie outside its own gap. They're left out where no such state was obtained in it, or its lowest isn't counted. A state isn't counted if a carrier has over 30% of its weight spread on the far half of the atoms, so shallow, hydrogen-like levels are missing, and such a donor or acceptor shows as charged across the gap. Nor is one in which the host breaks down at an extreme charge, by joining its anions with more holes than the parts bring or by further atoms leaving their sites, though most that have a milder charge's shape do count, as do most pairs with v_O at +2. Such states weren't searched in full. A state's energy is its cell's less the perfect cell's, with its electrons exchanged at the valence band's top and no reservoir for its atoms. Its nearest atoms are in Å from its middle. An atom's moment is the spin in its share of the cell, which can be a neighbour's dangling bond's. A small v is a vacancy.", "notes_with_values_in_HSE06_unless_they_name_another_method": ["Some of these results are doubtful; see the notes after them."], "band_gap_eV": {"HSE06": 2.09, "r2SCAN": 1.82}, "binding_energies": {"at_fixed_charge": [{"reaction": "Te_As(+1) + Te_As(+1) → Te_As–Te_As(+2)", "binding_eV": {"HSE06": -0.36, "r2SCAN": -0.36, "r2SCAN_in_the_large_cell": -0.35}}, {"reaction": "Te_As(+1) + Te_As(+1) + 2 e⁻ → Te_As–Te_As(0)", "binding_eV": {"HSE06": -0.01}}], "by_fermi_level_in_HSE06": [{"fermi_level": "the valence band's top", "reaction": "Te_As(+1) + Te_As(+1) → Te_As–Te_As(+2)", "binding_eV": {"HSE06": -0.36}}, {"fermi_level": "mid-gap", "reaction": "Te_As(+1) + Te_As(+1) → Te_As–Te_As(+2)", "binding_eV": {"HSE06": -0.36}}, {"fermi_level": "the conduction band's bottom", "reaction": "Te_As(+1) + Te_As(+1) + 2 e⁻ → Te_As–Te_As(0)", "binding_eV": {"HSE06": -0.01}}], "between_neutral_defects_in_HSE06": {"binding_eV": {"HSE06": -0.01}, "with_their_carriers_in_the_crystal": ["Te_As(+1)"]}, "further_apart_in_r2SCAN": {"charge": 2, "about": "Some pairings beyond nearest neighbours, on the nearest pair's kinds of site, each relaxed once at its spin, with no search. A negative energy means that it's bound more strongly.", "pairings": [{"sites_apart_Å": 5.68, "energy_above_the_nearest_pair_eV": {"r2SCAN": -0.09}}]}}, "stable_charges_in_HSE06": [2, 0], "charge_transition_levels": [{"transition": "(+2/0)", "above_valence_band_eV": {"HSE06": 1.91, "r2SCAN": 1.7, "r2SCAN_in_the_large_cell": 1.7}, "below_conduction_band_in_HSE06_eV": 0.18}], "parts_alone": {"Te_As": {"stable_charges_in_HSE06": [1], "charge_transition_levels": []}}, "states": [{"method": "HSE06, with r²SCAN's change to the finer mesh in its energy", "charge": 2, "stable_for_fermi_levels_eV": [0.0, 1.91], "net_spin_μB": 0, "structure": "One Te lies on a 4-fold site of As, with 4 Al at 2.65 to 2.69 Å. One Te lies on a 4-fold site of As, with 4 Al at 2.65 to 2.69 Å. Those two atoms are 4.08 Å apart.", "energy_eV": {"HSE06": -4255.142}, "of_which_Kumagai_Oba_correction_eV": 0.559, "nearest_atoms": ["Te 0.00 -1.44 -1.44", "Te 0.00 1.44 1.44", "Al -1.69 0.00 0.00", "Al 1.54 -0.14 2.99", "Al 1.54 0.14 -2.99", "Al -1.58 -2.99 -2.99", "Al 1.54 2.99 -0.14", "Al -1.58 2.99 2.99", "Al 1.54 -2.99 0.14"]}, {"method": "HSE06, with r²SCAN's change to the finer mesh in its energy", "charge": 0, "stable_for_fermi_levels_eV": [1.91, 2.09], "net_spin_μB": 0, "structure": "One Al lies between the sites, with 2 As at 2.44 Å, 1 Te at 2.70 Å and 3 Al at 2.76 to 2.97 Å. One Te lies on a 4-fold site of As, with 4 Al at 2.62 to 2.72 Å. One Te lies on a 4-fold site of As, with 3 Al at 2.64 Å. A 4-fold site of Al is empty, 1.45 Å from the Al, 2.56 Å from the Te and 2.29 Å from the Te.", "energy_eV": {"HSE06": -4251.318}, "of_which_Kumagai_Oba_correction_eV": 0, "nearest_atoms": ["Al -0.58 0.58 1.43", "Te -1.17 1.17 -1.14", "Te 1.54 -1.54 -0.80", "As -1.27 -1.70 1.98", "As 1.70 1.27 1.98", "Al -2.78 -0.36 -2.52", "Al 0.36 2.78 -2.52", "Al 3.13 -3.13 0.57", "Al 3.13 -0.17 -2.39", "Al 0.17 -3.13 -2.39", "Al -2.49 2.49 0.83", "Al 0.23 2.67 3.38", "Al -2.67 -0.23 3.38"], "next_state_found": {"method": "HSE06, with r²SCAN's change to the finer mesh in its energy", "higher_by_eV": {"HSE06": 0.1}, "net_spin_μB": 0, "structure": "One Al lies between the sites, with 3 As at 2.45 to 2.46 Å and 3 Al at 2.93 to 3.02 Å. One Te lies on a 4-fold site of As, with 3 Al at 2.64 Å. One Te lies on a 4-fold site of As, with 4 Al at 2.66 to 2.68 Å. A 4-fold site of Al is empty, 1.29 Å from the Al, 2.28 Å from the Te and 4.76 Å from the Te."}}], "search": {"charges_tried": [-2, -1, 0, 1, 2, 3, 4], "r2SCAN_relaxations_in_the_small_cell": 314, "r2SCAN_relaxations_in_the_main_cell": 15, "HSE06_relaxations": 4}, "host_crystal": {"lattice": "relaxed in r²SCAN", "primitive_cell_Å": ["2.8390 -2.8390 0.0000", "-2.8390 0.0000 -2.8389", "2.8390 2.8390 0.0000"], "atoms_Å": ["Al 0.0000 0.0000 0.0000", "As 1.4195 -1.4195 -1.4195"], "static_permittivity_in_r2SCAN_xx_yy_zz": [10.2, 10.2, 10.2], "supercells": {"small": {"atoms": 64, "nearest_image_Å": 11.4}, "main": {"atoms": 216, "nearest_image_Å": 17.0, "matrix": [[-3, -6, -3], [-3, 0, 3], [-3, 0, -3]], "k_point": [0.23, -0.23, -0.25]}, "large": {"atoms": 512, "nearest_image_Å": 22.7}}}, "notes_on_the_results": {"notes_with_values_in_HSE06_unless_they_name_another_method": ["Te_As–Te_As(0) has more of the host's atoms off their sites than at +2, so its further carriers may be held by the rearranged host as much as by the defect."]}, "run_times": ["search of many r²SCAN relaxations, four at a time, in the small cell, 9 runs (64 atoms): 642 to 1,819 s each on 16 vCPUs (AMD EPYC).", "r²SCAN relaxation, in the main cell, 17 runs: 5 to 14 s each on one H100.", "HSE06 band edges, in the primitive cell (2 atoms): 7 s on 32 vCPUs (AMD EPYC).", "r²SCAN band edges, in the primitive cell, 2 runs (2 atoms): 5 to 24 s each on 32 vCPUs (AMD EPYC).", "HSE06 relaxation, in the main cell, 5 runs: 11 to 43 s each on one H100.", "r²SCAN single point, in the main cell on 2×2×2 k-points, 10 runs: 8 to 9 s each on one H100.", "r²SCAN single point, in the main cell, 3 runs: 4 s each on one H100.", "r²SCAN relaxation, in the large cell, 3 runs: 11 to 16 s each on one H100."]}